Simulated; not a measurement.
{"formula": "CaLu2O4", "space_group": "Fd-3m", "property": "dielectric response", "method": {"name": "r²SCAN perturbation theory, at 0 K", "program": "dft", "known_error": "In our tests against measurements, in r²SCAN, electronic permittivities of main-group and closed-shell compounds were typically 4% too high (65 crystals), and static ones under 20 were 4% off (85, mostly measured at room temperature)."}, "notes": ["The indices and the reflectance, at normal incidence, hold well below the gap and above the vibrations, and the polarisability is by Clausius and Mossotti's relation.", "Tensors have x along a and y in the plane of a and b, and a Born tensor is that of the atom at its site's listed position, with a row for each direction of the field.", "The listed frequencies are harmonic, at Γ and transverse, with each degenerate set given once. Stability away from Γ wasn't calculated.", "The remaining notes are on the crystal's structure and ground state.", "The gap in r²SCAN is typically 20 to 30% too narrow, by our tests."], "structure": {"origin_choice": 2, "cell": {"a": 9.426}, "sites": [["Ca", "8a", 0.125, 0.125, 0.125], ["Lu", "16d", 0.5, 0.5, 0.5], ["O", "32e", 0.2638, 0.2638, 0.2638]], "relaxed_in": "r²SCAN", "starting_structure": "a calculated one from the Open Quantum Materials Database"}, "values": {"static_permittivity": 12.9, "electronic_permittivity": 3.58, "ionic_permittivity": 9.34, "refractive_index": 1.89, "principal_refractive_indices": [1.893, 1.893, 1.893], "birefringence": 0.0, "reflectance_below_the_gap": 0.095, "electronic_polarisability_Å3_per_formula_unit": 11.6, "static_permittivity_tensor": [[12.9, 0, 0], [0, 12.9, 0], [0, 0, 12.9]], "electronic_permittivity_tensor": [[3.58, 0, 0], [0, 3.58, 0], [0, 0, 3.58]], "born_charges_e": [{"site": "Ca", "mean": 2.44}, {"site": "Lu", "mean": 3.53, "tensor": [[3.53, 0.59, 0.59], [0.59, 3.53, 0.59], [0.59, 0.59, 3.53]]}, {"site": "O", "mean": -2.37, "tensor": [[-2.37, 0.04, 0.04], [0.04, -2.37, 0.04], [0.04, 0.04, -2.37]]}], "infrared_active_frequencies_cm-1": [143, 247, 279, 426], "permittivity_that_each_adds": [0.07, 1.46, 6.82, 1.0], "other_optical_frequencies_cm-1": [73, 136, 216, 245, 307, 356, 379, 416, 433, 523, 531, 590], "highest_polar_longitudinal_frequency_cm-1": 578}, "ground_state": {"method": "r²SCAN", "program": "dft", "energy_above_hull_meV_per_atom": 36, "magnetic_order": "none"}, "notes_on_the_results": {"notes": ["Of the 9.34 that the ions add to the mean permittivity, 6.82 comes from the vibration at 279 cm⁻¹ (kinetic energy 85% O and 15% Lu), 1.46 from that at 247 cm⁻¹ (61% Ca and 33% Lu) and 1.00 from that at 426 cm⁻¹ (91% O). The polar vibrations' mean frequency, weighted by what each adds and taken over inverse squares, is 282 cm⁻¹.", "The lowest optical vibration's kinetic energy is 96% Lu, and the highest one's 100% O.", "The structure's symmetry forbids piezoelectricity."]}, "run_times": {"this_property": ["r²SCAN DFPT Γ-point phonons, permittivity and Born charges with their ground state (14 atoms, 4×4×4 k-mesh, further k-points of its own for the field's response): 31 s on 16 vCPUs (AMD EPYC)."]}}